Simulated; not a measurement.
{"formula": "Ba3Bi2PaO9", "space_group": "P-3m1", "property": "relaxed structure and formation energy", "method": {"name": "r²SCAN", "program": "dft", "known_error": "On compounds of Pa to Cm in our tests, with or without rVV10, it missed over 50 measured formation enthalpies by 0.07 to 0.08 eV per atom and 147 volumes by 2.2% on average. Its competing phases and elements may have used any of our builds. Put on one zero, their energies agreed within 0.13 meV per atom in nine of ten, but about one magnetic run in fifty ended in another state."}, "notes": ["A learned potential took the relaxation's first steps, and DFT finished it. No distortion of lower symmetry was looked for, except any that an order of spins or orbitals brings, so the crystal may be unstable against one.", "The values with spin–orbit coupling rest on a further run, with no atom moved. All the others leave it out. With Pa to Cm we haven't tested the coupling's effect on the formation energy against measurement, and it can differ much between functionals and between programs.", "The hull is built from a list of measured and predicted phases of these elements, in the same method. Most of those were relaxed by a learned potential and then loosely by DFT, which in a few left the potential's cell as it was.", "In our tests the cohesive energies of Th to Cm missed by up to 1 eV per atom.", "Without spin–orbit coupling, which lowers free atoms of Tl, Pb, Bi and Po, the cohesive energy is too high.", "The states at the Fermi level are averaged over about 0.1 eV.", "A label such as Ba1 counts that element's sites, in the structure's order.", "The formation energy is relative to bcc Ba, rhombohedral Bi, tetragonal Pa and O₂ molecules.", "Our list of phases has no other structure of this formula, so none was compared.", "Few compounds of Pa have been made, so a missing competing phase is likelier than usual.", "Protactinium has no stable isotope, so this crystal is radioactive."], "caution": "Some of these results are doubtful; see the notes after them.", "structure": {"cell": {"a": 6.274, "c": 7.703}, "sites": [["Ba", "1a", 0, 0, 0], ["Ba", "2d", "1/3", "2/3", 0.313], ["Bi", "2d", "1/3", "2/3", 0.834], ["Pa", "1b", 0, 0, 0.5], ["O", "3e", 0.5, 0, 0], ["O", "6i", 0.1608, 0.8392, 0.6636]], "relaxed_in": "r²SCAN", "before_relaxation": {"source": "a calculated one from the Alexandria database", "space_group": "P-3m1", "cell": {"a": 6.337, "c": 7.774}, "sites": [["Ba", "1a", 0, 0, 0], ["Ba", "2d", "1/3", "2/3", 0.3099], ["Bi", "2d", "1/3", "2/3", 0.8323], ["Pa", "1b", 0, 0, 0.5], ["O", "3e", 0.5, 0, 0], ["O", "6i", 0.1601, 0.8399, 0.6628]]}}, "values": {"formation_energy_eV_per_atom": -2.593, "energy_above_hull_meV_per_atom": 56, "cohesive_energy_eV_per_atom": 5.43, "band_gap_eV": 0.0, "states_at_fermi_level_per_eV_per_atom": 0.14, "unenhanced_sommerfeld_coefficient_mJ_per_K2_per_mol_of_atoms": 0.34, "density_g_per_cm3": 7.62, "volume_Å3_per_atom": 17.51, "magnetic_order": "none", "formation_energy_with_spin_orbit_eV_per_atom": -2.536, "band_gap_with_spin_orbit_eV": 0.0, "states_at_fermi_level_with_spin_orbit_per_eV_per_atom": 0.15, "dimensions_of_bonding": 3, "is_polar": false, "nearest_neighbours_Å": {"Pa–O": 2.15, "Bi–O": 2.22, "Ba–O": 3.02}, "neighbours": {"Ba1": "12 O (6 at 3.13 and 6 at 3.14 Å) [BaO₁₂ cuboctahedron]", "Ba2": "12 O (3 at 3.02, 6 at 3.14 and 3 at 3.29 Å) [BaO₁₂ cuboctahedron]", "Bi": "6 O (3 at 2.22 and 3 at 2.29 Å) [BiO₆ octahedron]", "Pa": "6 O at 2.15 Å [PaO₆ octahedron]", "O1": "2 Bi at 2.22 Å (180° apart) and 4 Ba (2 at 3.02 and 2 at 3.14 Å)", "O2": "1 Pa at 2.15 Å, 1 Bi at 2.29 Å and 4 Ba (1 at 3.13, 2 at 3.14 and 1 at 3.29 Å)"}, "shortest_distances_of_other_pairs_Å": {"Ba–Bi": 3.69, "Ba–Pa": 3.85}, "lowest_mixture_of_other_formulas": [{"formula": "Ba10Bi7Pa3O30", "space_group": "P-1", "share_of_atoms": 0.833, "formation_energy_eV_per_atom": -2.585, "structure_is_by_analogy": true}, {"formula": "Ba2Pa2O7", "space_group": "Imma", "share_of_atoms": 0.092, "formation_energy_eV_per_atom": -3.695, "structure_is_by_analogy": true}, {"formula": "Ba2Bi2O5", "space_group": "P2_1/c", "share_of_atoms": 0.075, "formation_energy_eV_per_atom": -2.091, "structure_is_from": "the Materials Project"}], "energy_above_that_mixture_meV_per_atom": 56}, "notes_on_the_results": {"notes": ["Through its 12 O, Ba1 shares faces with 6 Ba, 6 Bi and 2 Pa, and corners with 12 Ba. Through its 12 O, Ba2 shares faces with 6 Ba, 5 Bi and 3 Pa, and corners with 12 Ba. Through its 6 O, Bi shares faces with 8 Ba, and corners with 3 Bi (Bi–O–Bi 180°) and 3 Pa. Through its 6 O, Pa shares faces with 8 Ba, and corners with 6 Bi.", "No moments survive from a start with parallel spins.", "Its Fermi level lies about 0.8 eV below a gap of about 1.2 eV, with 1 hole between them for every 15 atoms.", "By the formula's charges, its Bi has a partly filled s shell, so in the real crystal those ions may split into two valences and open a gap. In our tests BaBiO₃, SrBiO₃ and BiO₂ were metals with one Bi site, but had gaps in lower forms with two."]}, "run_times": {"relaxation_and_ground_state": ["The learned potential PET-MAD, first guess at the structure, which DFT may not use (15 atoms): 11 s on 4 vCPUs (Intel Xeon).", "r²SCAN single point, 3 runs (15 atoms): from 8 s (100 k-points, light settings) to 22 s (100 k-points, spin-polarised, light settings) on 4 vCPUs (Intel Xeon), summing to 43 s.", "r²SCAN single point (15 atoms, 448 k-points): 9 s on 16 vCPUs (Intel Xeon).", "r²SCAN relaxation (15 atoms, 144 k-points, 5 steps): 14 s on 16 vCPUs (Intel Xeon).", "r²SCAN single point with band energies (15 atoms, 240 k-points, bands at 117 k-points): 24 s on 16 vCPUs (Intel Xeon).", "r²SCAN single point with density of states (15 atoms, 100 k-points, 800-point k-mesh for the density of states): 7 s on 16 vCPUs (Intel Xeon).", "r²SCAN+SOC single point with density of states (15 atoms, 100 k-points, 800-point k-mesh for the density of states): 36 s on 16 vCPUs (Intel Xeon).", "Together these used 28 vCPU-minutes."]}}